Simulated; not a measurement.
{"formula": "CsReCl6", "space_group": "C2/c", "property": "magnetic ground state among collinear orders", "method": {"name": "r²SCAN+rVV10", "program": "dft", "known_error": "On oxides and halides that come out as metals without a U in our tests, it told rightly whether a magnet has a net moment or is an antiferromagnet in 25 of 44, and gave moments to 32 of 38 that have no magnetic order. Its competing phases and elements may have used any of our builds. Put on one zero, their energies agreed within 0.13 meV per atom in nine of ten, but about one magnetic run in fifty ended in another state."}, "notes": ["The moments are spins alone, and a site's is that within a sphere whose radius is about 0.4 of its atom's shortest bond. That holds only a third to three quarters of a 4d or 5d ion's spin.", "A label such as Cl3 counts that element's sites, in the structure's order.", "The values with spin–orbit coupling rest on a further run, with no atom moved and the spins started along c. All the others leave it out.", "The polarisation is averaged over about 0.1 eV.", "Without a U, r²SCAN+rVV10 can turn an insulating oxide or halide with moments into a metal.", "The magnetic orders were compared without spin–orbit coupling, which is strong on Re, and can change which is lowest.", "r²SCAN+rVV10 can give a metal moments that are too large, or that the real one lacks, and can choose the wrong order."], "caution": "Some of these results are doubtful; see the notes after them.", "structure": {"cell": {"a": 11.824, "b": 6.148, "c": 12.128, "beta": 101.68}, "sites": [["Cs", "4e", 0, 0.1089, 0.25], ["Re", "4c", 0.25, 0.25, 0], ["Cl", "8f", 0.0781, 0.3893, 0.8983], ["Cl", "8f", 0.1536, 0.0596, 0.5393], ["Cl", "8f", 0.2139, 0.4185, 0.1609]], "relaxed_in": "r²SCAN+rVV10", "starting_structure": "a calculated one from the Open Quantum Materials Database"}, "values": {"magnetic_order": "ferromagnetic", "kind_of_order_is_decided_in_this_method": true, "net_moment_μB_per_formula_unit": 2.0, "magnetisation_T": 0.11, "site_moments_μB": {"Re": 1.24, "Cl3": 0.04}, "spin_polarisation_at_fermi_level_percent": 100, "whole_band_gap_of_the_insulating_spin_eV": 2.23, "with_spin_orbit": {"sizes_of_spin_moments_μB": {"Re": 1.18}, "net_spin_moment_μB_per_formula_unit": 1.94}, "without_it_on_the_same_k_points": {"sizes_of_spin_moments_μB": {"Re": 1.24}, "net_spin_moment_μB_per_formula_unit": 2.0}, "list_of_orders": [{"order": "parallel spins", "energy_meV_per_magnetic_atom": 0}, {"order": "spins opposed in none of the Re–Re pairs at 6.15 Å, none at 6.66 Å and half at 6.80 Å", "energy_meV_per_magnetic_atom": 4.9}, {"order": "spins opposed in none of the Re–Re pairs at 6.15 Å, none at 6.66 Å and all at 6.80 Å", "energy_meV_per_magnetic_atom": 9.6}, {"order": "spins opposed in none of the Re–Re pairs at 6.15 Å, half at 6.66 Å and none at 6.80 Å", "energy_meV_per_magnetic_atom": 13.6}, {"order": "spins opposed in all of the Re–Re pairs at 6.15 Å, half at 6.66 Å and half at 6.80 Å", "energy_meV_per_magnetic_atom": 17.5}]}, "ground_state": {"method": "r²SCAN+rVV10", "program": "dft", "energy_above_hull_meV_per_atom": 1}, "notes_on_the_results": {"notes": ["By their coarse meshes of k-points, the list's energies can be several meV off.", "This is the lowest state found from ten collinear starts. The list's distances and energies, per Re, are from rougher runs with fewer k-points, on the structure relaxed from parallel spins. With the two compared states relaxed and with the full k-points, the best other state of short period (spins opposed in none of the pairs at 6.15 Å, all at 6.66 Å and none at 6.80 Å) lies 7.8 meV per Re higher. An order that turns over less often, as with two layers up and two down, or unevenly, as with one spin in four, lies closer to parallel spins, at +4.1 meV per Re with the full k-points, but isn't counted as the best other state. The list leaves out further states, from +19.3 up.", "The best other state, which lay at +19.3 meV per Re in the rougher runs, has relaxed into a structure that differs from the ground state's by a strain of up to 2.2% and shifts of up to 0.04 Å. A start with parallel spins that is relaxed from there reaches no clearly lower form.", "It is a half-metal, with its gap in the minority spin.", "Spin–orbit coupling takes the ground state's density of states at the Fermi level from 0.63 to 0.42 per eV per atom. So large a change may come from a sharp peak, and is then unreliable."]}}